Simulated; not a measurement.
{"formula": "AgGa9Al2", "space_group": "C2/m", "property": "relaxed structure and formation energy", "method": {"name": "r²SCAN", "program": "dft", "known_error": "On alloys and other crystals with few anions or none in our tests, it missed measured formation enthalpies by 0.05 eV per atom and volumes by 1.5% on average. Its competing phases and elements may have used any of our builds. Put on one zero, their energies agreed within 0.13 meV per atom in nine of ten, but about one magnetic run in fifty ended in another state."}, "notes": ["DFT took every step of the relaxation. No distortion of lower symmetry was looked for, except any that an order of spins or orbitals brings, so the crystal may be unstable against one.", "The hull is built from a list of measured and predicted phases of these elements, in the same method. Most of those were relaxed by a learned potential and then loosely by DFT, which in a few left the potential's cell as it was.", "In our tests the cohesive energies of 22 transition metals missed by 0.4 eV per atom on average, and a compound carries its elements' errors in proportion.", "The states at the Fermi level are averaged over about 0.1 eV.", "A label such as Ga1 counts that element's sites, in the structure's order.", "The formation energy is relative to fcc Ag, α-Ga and fcc Al.", "Our list of phases has no other structure of this formula, so none was compared."], "caution": "Some of these results are doubtful; see the notes after them.", "structure": {"cell": {"a": 8.455, "b": 6.504, "c": 8.159, "beta": 106.11}, "sites": [["Ag", "2a", 0, 0, 0], ["Ga", "2b", 0, 0.5, 0], ["Ga", "4f", 0.25, 0.25, 0.5], ["Ga", "4i", 0.5012, 0, 0.3347], ["Ga", "8j", 0.2505, 0.2488, 0.1668], ["Al", "4i", 0.0021, 0, 0.3318]], "relaxed_in": "r²SCAN", "before_relaxation": {"source": "a calculated one from the Alexandria database", "space_group": "C2/m", "cell": {"a": 7.78, "b": 6.715, "c": 8.492, "beta": 95.8}, "sites": [["Ag", "2a", 0, 0, 0], ["Ga", "2b", 0, 0.5, 0], ["Ga", "4f", 0.25, 0.25, 0.5], ["Ga", "4i", 0.4989, 0, 0.331], ["Ga", "8j", 0.2496, 0.2526, 0.1667], ["Al", "4i", 0.001, 0, 0.3341]]}}, "values": {"formation_energy_eV_per_atom": 0.113, "energy_above_hull_meV_per_atom": 120, "cohesive_energy_eV_per_atom": 2.85, "band_gap_eV": 0.0, "states_at_fermi_level_per_eV_per_atom": 0.34, "unenhanced_sommerfeld_coefficient_mJ_per_K2_per_mol_of_atoms": 0.79, "density_g_per_cm3": 6.08, "volume_Å3_per_atom": 17.96, "magnetic_order": "none", "dimensions_of_bonding": 3, "is_polar": false, "nearest_neighbours_Å": {"Ag–Al": 2.7, "Ga–Ga": 2.7, "Ag–Ga": 2.71}, "neighbours": {"Ag": "2 Al at 2.70 Å and 10 Ga (4 at 2.71 and 6 at 3.25 Å) [distorted cuboctahedron]", "Ga1": "10 Ga (4 at 2.72, 2 at 2.73 and 4 at 3.24 Å) and 2 Ag at 3.25 Å [distorted cuboctahedron]", "Ga2": "8 Ga (2 at 2.70, 2 at 2.72 and 4 at 3.25 Å) and 4 Al (2 at 2.71 and 2 at 3.27 Å) [distorted cuboctahedron]", "Ga3": "10 Ga (6 at 2.70 to 2.73 and 4 at 3.25 Å) and 2 Al at 3.25 Å [distorted cuboctahedron]", "Ga4": "2 Ag at 2.71 and 3.25 Å, 8 Ga (4 at 2.72 and 4 at 3.24 to 3.27 Å) and 2 Al at 2.72 and 3.23 Å [distorted cuboctahedron]", "Al": "1 Ag at 2.70 Å, 10 Ga (4 at 2.71 to 2.72 and 6 at 3.23 to 3.27 Å) and 1 Al at 2.75 Å [distorted cuboctahedron]"}, "lowest_mixture_of_other_formulas": [{"formula": "Ga", "share_of_atoms": 0.75}, {"formula": "AgAl", "space_group": "Pmmn", "share_of_atoms": 0.167, "formation_energy_eV_per_atom": -0.043, "structure_is_from": "Alexandria"}, {"formula": "Al", "share_of_atoms": 0.083}], "energy_above_that_mixture_meV_per_atom": 120}, "notes_on_the_results": {"notes": ["Started from a learned potential's guess instead, DFT relaxes the crystal into another form, which isn't clearly lower.", "No moments survive from a start with parallel spins."]}, "run_times": {"relaxation_and_ground_state": ["The learned potential PET-MAD, first guess at the structure, which DFT may not use (12 atoms): 14 s on 4 vCPUs (AMD EPYC).", "r²SCAN single point, 4 runs (12 atoms): from 20 s (144 k-points, light settings) to 31 s (48 k-points, spin-polarised) on 4 vCPUs (Intel Xeon), summing to 1.7 min.", "r²SCAN single point, 4 runs (12 atoms): from 6 s (192 k-points, spin-polarised, light settings) to 19 s (432 k-points) on 16 vCPUs, summing to 44 s.", "r²SCAN relaxation, 7 runs (12 atoms): from 6 s (75 k-points, 2 steps) to 21 s (432 k-points, 8 steps) on 16 vCPUs (AMD EPYC), summing to 1.7 min.", "r²SCAN single point with band energies (12 atoms, 192 k-points, bands at 297 k-points): 17 s on 16 vCPUs (AMD EPYC).", "Together these used 52 vCPU-minutes."]}}